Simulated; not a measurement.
{"series": "Core levels of the products of the adsorption of RuO4 on bare silicides and aluminides", "what_changes": "the compound", "about": "These values are gathered from the members' own records, and the series may have further members that aren't given here. A pair of members is compared in the methods that have both. The methods disagree on it if two put it in opposite orders, each by more than any stated margin, and it's otherwise too close to tell if one is within that margin. Signs are counted likewise. A percentage is null where the mean size is within the margin. Agreement between methods doesn't show that they're right.", "quantities": [{"quantity": "Ru 3d5/2 binding energy from the Fermi level, in eV", "methods_and_checks": ["Plane-wave PAW DFT in VASP 6.6.1, as the difference of total energies with and without a core hole, corrected on a surface for the hole's periodic images. Each functional takes the same structure, which r²SCAN+rVV10 in our DFT code relaxed, mostly from a learned potential's proposal. Each element's binding energies are tied to one measured line, so the functionals' agreement on their size shows little, and it's their changes between members that test them. The runs have a frozen core, and on our test molecules r²SCAN's 2p shifts of Al, Si, P and S were on average 6 to 7% larger than all-electron PySCF's, by up to 0.6 eV, and some metals' were off by as large a share or more. A small shift whose initial- and final-state parts nearly cancel can be off by a larger one. A member with unlike atoms of an element gives the sort that its note names. Unless the quantity names an element, that atom can be of another element from one member to the next, as the one that binds comes first. Outside metals each face has its own zero, its vacuum level, so a change of binding energy between faces includes that of their potentials, and spectra wouldn't show it as it stands. Members can differ in their site and coverage, and their own records have the known errors."], "members": [{"member": "bare C54-TiSi₂(001)", "note": "3d5/2 of Ru in O4Ru, bonded to 4 O, and to Si and 2 Ti of the surface; its sort is unchecked against measurements", "r²SCAN": 279.71, "RPBE": 279.67, "PBEsol": 279.66}, {"member": "bare CoSi₂(111), ending in a Si–Co–Si trilayer", "note": "3d5/2 of Ru in O3Ru, bonded to 3 O, and to Si and 2 Co of the surface; its sort is unchecked against measurements", "r²SCAN": 279.99, "RPBE": 279.94, "PBEsol": 279.91}, {"member": "bare NiSi(010), in the setting Pnma, whose b is the shortest axis", "note": "3d5/2 of Ru in O3Ru, bonded to 3 O, and to 3 Si and 2 Ni of the surface; its sort is unchecked against measurements", "r²SCAN": 280.18, "RPBE": 280.12, "PBEsol": 280.1}, {"member": "bare RuAl(110)", "note": "3d5/2 of Ru in O3Ru, bonded to 3 O, and to 2 Ru of the surface; its sort is unchecked against measurements", "r²SCAN": 280.94, "RPBE": 280.8, "PBEsol": 280.77}], "agreement": {"margin": 0.1, "all methods": {"on_each_member's_sign": {"agree": 4, "disagree": 0}, "on_each_pair's_order": {"agree": 6, "disagree": 0}}, "RPBE against r²SCAN": {"on_each_member's_sign": {"agree": 4, "disagree": 0}, "on_each_pair's_order": {"agree": 6, "disagree": 0}, "mean_difference": -0.0725, "mean_absolute_difference_as_percent_of_the_mean_size": 0.0, "mean_absolute_difference_in_changes_between_members_as_percent_of_their_mean_size": 8.0}, "PBEsol against r²SCAN": {"on_each_member's_sign": {"agree": 4, "disagree": 0}, "on_each_pair's_order": {"agree": 6, "disagree": 0}, "mean_difference": -0.095, "mean_absolute_difference_as_percent_of_the_mean_size": 0.0, "mean_absolute_difference_in_changes_between_members_as_percent_of_their_mean_size": 9.3}}}, {"quantity": "shift from free RuO4's Ru bonded to 4 O, in eV", "methods_and_checks": ["Plane-wave PAW DFT in VASP 6.6.1, as the difference of total energies with and without a core hole, corrected on a surface for the hole's periodic images. Each functional takes the same structure, which r²SCAN+rVV10 in our DFT code relaxed, mostly from a learned potential's proposal. Each element's binding energies are tied to one measured line, so the functionals' agreement on their size shows little, and it's their changes between members that test them. The runs have a frozen core, and on our test molecules r²SCAN's 2p shifts of Al, Si, P and S were on average 6 to 7% larger than all-electron PySCF's, by up to 0.6 eV, and some metals' were off by as large a share or more. A small shift whose initial- and final-state parts nearly cancel can be off by a larger one. A member with unlike atoms of an element gives the sort that its note names. Unless the quantity names an element, that atom can be of another element from one member to the next, as the one that binds comes first. Outside metals each face has its own zero, its vacuum level, so a change of binding energy between faces includes that of their potentials, and spectra wouldn't show it as it stands. Members can differ in their site and coverage, and their own records have the known errors."], "members": [{"member": "bare C54-TiSi₂(001)", "note": "3d5/2 of Ru in O4Ru, bonded to 4 O, and to Si and 2 Ti of the surface; counted from free RuO4's Ru bonded to 4 O; its sort is unchecked against measurements", "r²SCAN": -12.18, "RPBE": -11.55, "PBEsol": -11.34}, {"member": "bare CoSi₂(111), ending in a Si–Co–Si trilayer", "note": "3d5/2 of Ru in O3Ru, bonded to 3 O, and to Si and 2 Co of the surface; counted from free RuO4's Ru bonded to 4 O; its sort is unchecked against measurements", "r²SCAN": -10.37, "RPBE": -9.88, "PBEsol": -9.73}, {"member": "bare NiSi(010), in the setting Pnma, whose b is the shortest axis", "note": "3d5/2 of Ru in O3Ru, bonded to 3 O, and to 3 Si and 2 Ni of the surface; counted from free RuO4's Ru bonded to 4 O; its sort is unchecked against measurements", "r²SCAN": -10.76, "RPBE": -10.22, "PBEsol": -10.01}, {"member": "bare RuAl(110)", "note": "3d5/2 of Ru in O3Ru, bonded to 3 O, and to 2 Ru of the surface; counted from free RuO4's Ru bonded to 4 O; its sort is unchecked against measurements", "r²SCAN": -9.96, "RPBE": -9.5, "PBEsol": -9.27}], "agreement": {"margin": 0.1, "all methods": {"on_each_member's_sign": {"agree": 4, "disagree": 0}, "on_each_pair's_order": {"agree": 6, "disagree": 0}}, "RPBE against r²SCAN": {"on_each_member's_sign": {"agree": 4, "disagree": 0}, "on_each_pair's_order": {"agree": 6, "disagree": 0}, "mean_difference": 0.53, "mean_absolute_difference_as_percent_of_the_mean_size": 4.9, "mean_absolute_difference_in_changes_between_members_as_percent_of_their_mean_size": 7.9}, "PBEsol against r²SCAN": {"on_each_member's_sign": {"agree": 4, "disagree": 0}, "on_each_pair's_order": {"agree": 6, "disagree": 0}, "mean_difference": 0.73, "mean_absolute_difference_as_percent_of_the_mean_size": 6.7, "mean_absolute_difference_in_changes_between_members_as_percent_of_their_mean_size": 9.4}}}, {"quantity": "O 1s binding energy from the Fermi level, in eV", "methods_and_checks": ["Plane-wave PAW DFT in VASP 6.6.1, as the difference of total energies with and without a core hole, corrected on a surface for the hole's periodic images. Each functional takes the same structure, which r²SCAN+rVV10 in our DFT code relaxed, mostly from a learned potential's proposal. Each element's binding energies are tied to one measured line, so the functionals' agreement on their size shows little, and it's their changes between members that test them. The runs have a frozen core, and on our test molecules r²SCAN's 2p shifts of Al, Si, P and S were on average 6 to 7% larger than all-electron PySCF's, by up to 0.6 eV, and some metals' were off by as large a share or more. A small shift whose initial- and final-state parts nearly cancel can be off by a larger one. A member with unlike atoms of an element gives the sort that its note names. Unless the quantity names an element, that atom can be of another element from one member to the next, as the one that binds comes first. Outside metals each face has its own zero, its vacuum level, so a change of binding energy between faces includes that of their potentials, and spectra wouldn't show it as it stands. Members can differ in their site and coverage, and their own records have the known errors."], "members": [{"member": "bare C54-TiSi₂(001)", "note": "1s of O in O4Ru, bonded to Ru, and to Si and Ti of the surface; its sort is unchecked against measurements", "r²SCAN": 530.46, "RPBE": 530.49, "PBEsol": 530.7}, {"member": "bare CoSi₂(111), ending in a Si–Co–Si trilayer", "note": "1s of O in O3Ru, bonded to Ru, and to Si and Co of the surface; its sort is unchecked against measurements", "r²SCAN": 530.38, "RPBE": 530.45, "PBEsol": 530.66}, {"member": "bare NiSi(010), in the setting Pnma, whose b is the shortest axis", "note": "1s of O in O3Ru, bonded to Ru, and to Si and Ni of the surface; its sort is unchecked against measurements", "r²SCAN": 530.3, "RPBE": 530.33, "PBEsol": 530.55}, {"member": "bare RuAl(110)", "note": "1s of O, bonded to Al and 2 Ru of the surface; its sort is unchecked against measurements", "r²SCAN": 529.81, "RPBE": 529.9, "PBEsol": 530.11}], "agreement": {"margin": 0.1, "all methods": {"on_each_member's_sign": {"agree": 4, "disagree": 0}, "on_each_pair's_order": {"agree": 4, "disagree": 0, "too_close_to_tell": 2}}, "RPBE against r²SCAN": {"on_each_member's_sign": {"agree": 4, "disagree": 0}, "on_each_pair's_order": {"agree": 4, "disagree": 0, "too_close_to_tell": 2}, "mean_difference": 0.055, "mean_absolute_difference_as_percent_of_the_mean_size": 0.0, "mean_absolute_difference_in_changes_between_members_as_percent_of_their_mean_size": 10.8}, "PBEsol against r²SCAN": {"on_each_member's_sign": {"agree": 4, "disagree": 0}, "on_each_pair's_order": {"agree": 4, "disagree": 0, "too_close_to_tell": 2}, "mean_difference": 0.268, "mean_absolute_difference_as_percent_of_the_mean_size": 0.1, "mean_absolute_difference_in_changes_between_members_as_percent_of_their_mean_size": 10.3}}}, {"quantity": "shift from free RuO4's O bonded to Ru, in eV", "methods_and_checks": ["Plane-wave PAW DFT in VASP 6.6.1, as the difference of total energies with and without a core hole, corrected on a surface for the hole's periodic images. Each functional takes the same structure, which r²SCAN+rVV10 in our DFT code relaxed, mostly from a learned potential's proposal. Each element's binding energies are tied to one measured line, so the functionals' agreement on their size shows little, and it's their changes between members that test them. The runs have a frozen core, and on our test molecules r²SCAN's 2p shifts of Al, Si, P and S were on average 6 to 7% larger than all-electron PySCF's, by up to 0.6 eV, and some metals' were off by as large a share or more. A small shift whose initial- and final-state parts nearly cancel can be off by a larger one. A member with unlike atoms of an element gives the sort that its note names. Unless the quantity names an element, that atom can be of another element from one member to the next, as the one that binds comes first. Outside metals each face has its own zero, its vacuum level, so a change of binding energy between faces includes that of their potentials, and spectra wouldn't show it as it stands. Members can differ in their site and coverage, and their own records have the known errors."], "members": [{"member": "bare C54-TiSi₂(001)", "note": "1s of O in O4Ru, bonded to Ru, and to Si and Ti of the surface; counted from free RuO4's O bonded to Ru; its sort is unchecked against measurements", "r²SCAN": -5.1, "RPBE": -5.01, "PBEsol": -4.87}, {"member": "bare CoSi₂(111), ending in a Si–Co–Si trilayer", "note": "1s of O in O3Ru, bonded to Ru, and to Si and Co of the surface; counted from free RuO4's O bonded to Ru; its sort is unchecked against measurements", "r²SCAN": -3.65, "RPBE": -3.65, "PBEsol": -3.56}, {"member": "bare NiSi(010), in the setting Pnma, whose b is the shortest axis", "note": "1s of O in O3Ru, bonded to Ru, and to Si and Ni of the surface; counted from free RuO4's O bonded to Ru; its sort is unchecked against measurements", "r²SCAN": -4.3, "RPBE": -4.28, "PBEsol": -4.14}, {"member": "bare RuAl(110)", "note": "1s of O, bonded to Al and 2 Ru of the surface; counted from free RuO4's O bonded to Ru; its sort is unchecked against measurements", "r²SCAN": -4.76, "RPBE": -4.68, "PBEsol": -4.51}], "agreement": {"margin": 0.1, "all methods": {"on_each_member's_sign": {"agree": 4, "disagree": 0}, "on_each_pair's_order": {"agree": 6, "disagree": 0}}, "RPBE against r²SCAN": {"on_each_member's_sign": {"agree": 4, "disagree": 0}, "on_each_pair's_order": {"agree": 6, "disagree": 0}, "mean_difference": 0.0475, "mean_absolute_difference_as_percent_of_the_mean_size": 1.1, "mean_absolute_difference_in_changes_between_members_as_percent_of_their_mean_size": 6.9}, "PBEsol against r²SCAN": {"on_each_member's_sign": {"agree": 4, "disagree": 0}, "on_each_pair's_order": {"agree": 6, "disagree": 0}, "mean_difference": 0.182, "mean_absolute_difference_as_percent_of_the_mean_size": 4.1, "mean_absolute_difference_in_changes_between_members_as_percent_of_their_mean_size": 11.4}}}, {"quantity": "shift from the substrate's own line, of a surface atom that the species has changed, in eV", "methods_and_checks": ["Plane-wave PAW DFT in VASP 6.6.1, as the difference of total energies with and without a core hole, corrected on a surface for the hole's periodic images. Each functional takes the same structure, which r²SCAN+rVV10 in our DFT code relaxed, mostly from a learned potential's proposal. Each element's binding energies are tied to one measured line, so the functionals' agreement on their size shows little, and it's their changes between members that test them. The runs have a frozen core, and on our test molecules r²SCAN's 2p shifts of Al, Si, P and S were on average 6 to 7% larger than all-electron PySCF's, by up to 0.6 eV, and some metals' were off by as large a share or more. A small shift whose initial- and final-state parts nearly cancel can be off by a larger one. A member with unlike atoms of an element gives the sort that its note names. Unless the quantity names an element, that atom can be of another element from one member to the next, as the one that binds comes first. Outside metals each face has its own zero, its vacuum level, so a change of binding energy between faces includes that of their potentials, and spectra wouldn't show it as it stands. Members can differ in their site and coverage, and their own records have the known errors."], "members": [{"member": "bare C54-TiSi₂(001)", "note": "2p3/2 of surface Ti bonded to 4 Si, and to 2 O and Ru of the species; its sort is unchecked against measurements", "r²SCAN": 0.95, "RPBE": 0.9, "PBEsol": 0.91}, {"member": "bare CoSi₂(111), ending in a Si–Co–Si trilayer", "note": "2p3/2 of surface Co bonded to 5 Si, and to O of the species; its sort is unchecked against measurements", "r²SCAN": -0.36, "RPBE": -0.37, "PBEsol": -0.34}, {"member": "bare NiSi(010), in the setting Pnma, whose b is the shortest axis", "note": "2p3/2 of surface Si bonded to 4 Ni, and to O and Ru of the species; its sort is unchecked against measurements", "r²SCAN": 0.08, "RPBE": 0.03, "PBEsol": 0.03}, {"member": "bare RuAl(110)", "note": "3d5/2 of surface Ru bonded to 6 Al and 4 Ru, and to O of the species; its sort is unchecked against measurements", "r²SCAN": 0.33, "RPBE": 0.29, "PBEsol": 0.3}], "agreement": {"margin": 0.1, "all methods": {"on_each_member's_sign": {"agree": 3, "disagree": 0, "too_close_to_tell": 1}, "on_each_pair's_order": {"agree": 6, "disagree": 0}}, "RPBE against r²SCAN": {"on_each_member's_sign": {"agree": 3, "disagree": 0, "too_close_to_tell": 1}, "on_each_pair's_order": {"agree": 6, "disagree": 0}, "mean_difference": -0.0375, "mean_absolute_difference_as_percent_of_the_mean_size": 8.7, "mean_absolute_difference_in_changes_between_members_as_percent_of_their_mean_size": 3.1}, "PBEsol against r²SCAN": {"on_each_member's_sign": {"agree": 3, "disagree": 0, "too_close_to_tell": 1}, "on_each_pair's_order": {"agree": 6, "disagree": 0}, "mean_difference": -0.025, "mean_absolute_difference_as_percent_of_the_mean_size": 8.1, "mean_absolute_difference_in_changes_between_members_as_percent_of_their_mean_size": 5.3}}}]}